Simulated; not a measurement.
{"formula": "Rb3TeSe2", "space_group": "P-62m", "property": "relaxed structure and formation energy", "method": {"name": "r²SCAN+rVV10", "program": "dft", "known_error": "On compounds with a large volume per atom in our tests, it missed measured formation enthalpies by 0.06 eV per atom and volumes by 1.7% on average. Its competing phases and elements may have used any of our builds. Put on one zero, their energies agreed within 0.13 meV per atom in nine of ten, but about one magnetic run in fifty ended in another state."}, "notes": ["A learned potential took the relaxation's first steps, and DFT finished it. No distortion of lower symmetry was looked for, except any that an order of spins or orbitals brings, so the crystal may be unstable against one.", "The values with spin–orbit coupling rest on a further run, with no atom moved. All the others leave it out.", "The hull is built from a list of measured and predicted phases of these elements, in the same method. Most of those were relaxed by a learned potential and then loosely by DFT, which in a few left the potential's cell as it was.", "A label such as Rb1 counts that element's sites, in the structure's order.", "The formation energy is relative to bcc Rb, trigonal Te and trigonal Se.", "Our list of phases has no other structure of this formula, so none was compared.", "Without spin–orbit coupling, a narrow gap in r²SCAN+rVV10 of a compound of Sb, Te, Hg or Tl can be too wide as well as too narrow.", "With spin–orbit coupling a gap in r²SCAN+rVV10 is usually too narrow, so it needn't be nearer the real one than the gap without."], "structure": {"cell": {"a": 9.498, "c": 6.314}, "sites": [["Rb", "3f", 0.3324, 0, 0], ["Rb", "3g", 0.6367, 0, 0.5], ["Te", "2e", 0, 0, 0.2798], ["Se", "4h", "1/3", "2/3", 0.1923]], "relaxed_in": "r²SCAN+rVV10", "before_relaxation": {"source": "a calculated one from the Open Quantum Materials Database", "space_group": "P-62m", "cell": {"a": 9.648, "c": 6.394}, "sites": [["Rb", "3f", 0.3328, 0, 0], ["Rb", "3g", 0.6365, 0, 0.5], ["Te", "2e", 0, 0, 0.2794], ["Se", "4h", "1/3", "2/3", 0.1916]]}}, "values": {"formation_energy_eV_per_atom": -1.059, "energy_above_hull_meV_per_atom": 35, "cohesive_energy_eV_per_atom": 2.79, "band_gap_eV": 0.8, "gap_is_direct": false, "least_direct_gap_eV": 1.3, "density_g_per_cm3": 3.65, "volume_Å3_per_atom": 41.11, "magnetic_order": "none", "formation_energy_with_spin_orbit_eV_per_atom": -1.057, "band_gap_with_spin_orbit_eV": 0.6, "least_direct_gap_with_spin_orbit_eV": 1.24, "dimensions_of_bonding": 3, "is_polar": false, "nearest_neighbours_Å": {"Se–Se": 2.43, "Te–Te": 2.78, "Rb–Se": 3.4}, "neighbours": {"Rb1": "4 Se at 3.40 Å and 2 Te at 3.62 Å", "Rb2": "4 Se at 3.60 Å and 2 Te at 3.72 Å", "Te": "1 Te at 2.78 Å and 6 Rb (3 at 3.62 and 3 at 3.72 Å)", "Se": "1 Se at 2.43 Å and 6 Rb (3 at 3.40 and 3 at 3.60 Å)"}, "lowest_mixture_of_other_formulas": [{"formula": "Rb2TeSe", "space_group": "Pnma", "share_of_atoms": 0.667, "formation_energy_eV_per_atom": -1.082, "structure_is_from": "Alexandria"}, {"formula": "Rb2Se2", "space_group": "Pbam", "share_of_atoms": 0.333, "formation_energy_eV_per_atom": -1.117, "structure_is_by_analogy": true}], "energy_above_that_mixture_meV_per_atom": 35}, "notes_on_the_results": {"notes": ["The relaxed crystal is itself among the listed phases, one from OQMD.", "No moments survive from a start with parallel spins.", "The band gap is indirect, from Γ to A. The least direct gap lies at A."]}, "run_times": {"relaxation_and_ground_state": ["The learned potential PET-MAD, first guess at the structure, which DFT may not use (12 atoms): 11 s on 4 vCPUs (Intel Xeon).", "r²SCAN+rVV10 single point, 2 runs (12 atoms, 36 k-points): 18 s and 30 s (spin-polarised) on 4 vCPUs.", "r²SCAN+rVV10 relaxation, 2 runs (12 atoms): 28 s (45 k-points, 7 steps) and 46 s (96 k-points, 6 steps) on 4 vCPUs.", "r²SCAN+rVV10 single point with band energies (12 atoms, 80 k-points, bands at 47 k-points): 22 s on 16 vCPUs (Intel Xeon).", "r²SCAN+rVV10 single point with band energies (12 atoms, 80 k-points, bands at 6 k-points): 28 s on 4 vCPUs (Intel Xeon 6975P-C).", "r²SCAN+rVV10+SOC single point with band energies, 2 runs (12 atoms, 36 k-points): 25 s (with a search for the band edges over many further k-points) and 29 s (bands at 9 k-points) on 16 vCPUs (AMD EPYC).", "Together these used 31 vCPU-minutes."]}}